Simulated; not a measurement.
{"formula": "Pd6ZnAs", "space_group": "P4/mmm", "property": "orbital make-up of the electronic states", "method": {"name": "r²SCAN, with Löwdin's projections of the states", "program": "our DFT code", "known_error": "In our tests on 61 crystals, our DFT code and VASP agreed within 0.05 eV on a centre and 1 point on a share nine times in ten, but another choice of orbitals often changes a share by 10 to 60% of itself, and typically moves a centre by 0.1 eV, or by 0.3 for an early metal's d and 0.7 for a metal's p."}, "notes": ["Our DFT code projects the states on free atoms' orbitals, made orthogonal by Löwdin's method, and our own script averages over energy, so counts and shares are approximate.", "A shell's centre is the mean energy of the middle 80% of its filled states, over all its element's atoms, and its marks are the means around their 10% and 90% points. Its count includes its share of the bonds, so a formally empty shell has one too.", "In our tests against measurement (in arXiv:1505.05245 and arXiv:2007.11150), r²SCAN put the d states of Zn and Cd 1.6 to 3.2 eV too high.", "Energies are from the Fermi level, and states are counted down to −12 eV, or −17 for Zn 3d, As 4s and As 4p. A shell may have gaps between its marks, so its centre is a mean and needn't be a level. Weight in a distant band can pull a mark far out, and the centre too.", "Densities of states are of both spins, and are converged to about 5%, except beside narrow peaks and in dips. Those at the Fermi level are averaged over about 0.1 eV, so beside a steep edge they take in its tail.", "The rest of the states lies in shells that aren't named, such as most elements' outer s, or in no orbital, as between the atoms. Most metals' empty p shells aren't projected on, so their neighbours' counts and shares take in part of that weight."], "structure": {"cell": {"a": 3.877, "c": 7.87}, "sites": [["Pd", "1a", 0, 0, 0], ["Pd", "1b", 0, 0, 0.5], ["Pd", "4i", 0, 0.5, 0.2488], ["Zn", "1c", 0.5, 0.5, 0], ["As", "1d", 0.5, 0.5, 0.5]], "relaxed_in": "r²SCAN", "starting_structure": "a guess, made by putting other elements into a structure that a learned potential had relaxed, and scaling its cell"}, "values": {"filled_shells": {"Pd 4d": {"electrons_per_atom": 9.3, "centre_eV": -2.69, "lower_mark_eV": -4.8, "upper_mark_eV": -0.8}, "Zn 3d": {"electrons_per_atom": 10.0, "centre_eV": -6.91, "lower_mark_eV": -7.0, "upper_mark_eV": -6.3}, "As 4s": {"electrons_per_atom": 1.8, "centre_eV": -11.1, "lower_mark_eV": -12.7, "upper_mark_eV": -1.5}, "As 4p": {"electrons_per_atom": 3.2, "centre_eV": -4.9, "lower_mark_eV": -6.5, "upper_mark_eV": -1.5}}, "states_at_the_fermi_level_per_eV_per_atom": 0.68, "mean_states_per_eV_per_atom_in_ranges_from_the_fermi_level": {"−1.5 to 0 eV": 1.25, "−0.3 to 0 eV": 0.89, "0 to 0.3 eV": 0.45, "0 to 1.5 eV": 0.39}, "shares_at_the_fermi_level_percent": {"Pd 4d": 84, "As 4p": 4, "the rest": 12}, "states_at_the_fermi_level_per_eV_per_atom_of_its_element": {"Pd 4d": 0.76, "Zn 3d": 0.006, "As 4s": 0.005, "As 4p": 0.22}}, "ground_state": {"method": "r²SCAN", "program": "our DFT code", "energy_above_hull_meV_per_atom": 101, "magnetic_order": "none"}, "notes_on_the_results": {"notes": ["Within 1.5 eV of the Fermi level the density of states, per eV and atom and averaged over about 0.1 eV, is highest (2.41) at the lower end of that range. Within 1.5 eV of the Fermi level it is lowest (0.23) at +0.35 eV."]}, "run_times": {"this_property": ["Our DFT code, r²SCAN single point with density of states (8 atoms, 405 k-points, 2,601-point k-mesh for the density of states): 10 s on 16 vCPUs (AMD EPYC)."]}}